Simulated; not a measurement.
{"formula": "HTeO3", "space_group": "Pna2_1", "property": "point defect", "of": {"defect": "F on O's site", "site": ["O", "4a", 0.0492, 0.546, 0.4057]}, "method": {"name": "DD-RSH-CAM supercell at one k-point, with the atoms held where r²SCAN+rVV10 left them after a search in PBEsol, and corrected for its size", "program": "VASP 6.6.1, with our DFT code for the band gap and the permittivities, and pydefect 0.10.1 for the correction", "known_error": "Seventeen donors' levels were 0.19 eV from measured ones on average, but the six deeper than 0.1 eV were 0.4 off and the worst 1.7."}, "notes": ["VASP then ran DD-RSH-CAM on four of the defect's structures and on the perfect cell, with the atoms held. Those are the states that were stable in r²SCAN or might become so, and the hybrid hasn't tested any other charge. The valence-band top is the perfect cell's highest level, moved by r²SCAN's step from its k-point to the true top, and the gap of 5.3 eV is DD-RSH-CAM's by our DFT code. These values leave out spin–orbit coupling, which hardly changes the ground state's gap. DD-RSH-CAM's share of exact exchange falls from 100% at short range to 26% at long range, which is the inverse of the crystal's electronic permittivity, and is half way between at 0.4 Å.", "Only the nearest neighbours are listed, so longer bonds may be left out.", "In our tests on nine oxides of Zn, Cd or main-group metals, DD-RSH-CAM's gap was always wider than the measured one, by 0.7 eV on average. So this gap may be too wide, and levels may lie nearer one edge or both than is given.", "The remaining notes are on the crystal's structure and ground state.", "The gap in r²SCAN+rVV10 is typically 20 to 30% too narrow, by our tests."], "caution": "Some of these results are doubtful; see the notes after them.", "values": {"host_band_gap_eV": 5.32, "stable_charges": [1, -1], "transition_levels": [{"charges": "+1/-1", "above_valence_band_eV": 3.59, "below_conduction_band_eV": 1.73}]}, "structure": {"cell": {"a": 12.017, "b": 8.018, "c": 4.726}, "sites": [["H", "4a", 0.2224, 0.1145, 0], ["H", "4a", 0.2495, 0.385, 0.1966], ["Te", "4a", 0.0603, 0.6404, 0.0437], ["Te", "4a", 0.1104, 0.0343, 0.4099], ["O", "4a", 0.0152, 0.9073, 0.6687], ["O", "4a", 0.0492, 0.546, 0.4057], ["O", "4a", 0.0762, 0.2349, 0.6123], ["O", "4a", 0.1484, 0.838, 0.2204], ["O", "4a", 0.209, 0.1693, 0.1837], ["O", "4a", 0.2323, 0.0048, 0.6764]], "relaxed_in": "r²SCAN+rVV10", "starting_structure": "a calculated one from the Materials Project"}, "ground_state": {"method": "r²SCAN+rVV10", "program": "our DFT code", "energy_above_hull_meV_per_atom": 0, "magnetic_order": "none"}, "notes_on_the_results": {"notes": ["Charges from +1 to −1 were calculated, in a supercell of 80 atoms whose images lie 9.3 Å apart. There, at one mean-value k-point, away from Γ, VASP relaxed 13 defect structures with PBEsol, and then, with r²SCAN+rVV10, the best at each charge that the defect held. A relaxation stops, often at its first step in the second functional, once it is predicted to gain under 4 meV more in the first or 8 meV in the second, and that gain is counted. One that runs out of steps may have up to 50 meV left. The size correction (after Kumagai and Oba) uses a static permittivity of 9.2 to 14.8 by axis. Of three sites it is on the one that is lowest at a charge of +1, by 0.16 and 0.17 eV in PBEsol. Its other charges were started only there, and on another site its levels may differ. Of the six sites that O has, only three were calculated.", "As the Fermi level rises through the gap, the defect's charge goes from +1 to −1. (+1/−1) lies 3.59 eV above the valence-band top and 1.73 eV below the conduction-band bottom. It takes more than one electron at once (negative U), and there the charge 0 lies 0.35 eV higher.", "Counting from the valence-band top, the study from r²SCAN+rVV10's energies, in HSE06's gap of 4.0 eV, has (+1/0) at 2.33 eV; (0/−1) unsettled at 2.72 eV. That puts (+1/0) 1.63 eV below HSE06's conduction-band bottom. That study's energy at a charge of 0 isn't plain r²SCAN's, whose self-interaction tends to spread a carrier. The trapped electron's energy is taken from its orbital, as calculated in the same structure without that carrier. Not all of that study's levels are settled.", "At a charge of +1, it has 1 Te at 1.94 Å, where O had 2 Te at 1.88 to 2.10 Å (of which 1 Te is now 2.48 Å away). At a charge of −1, it has 1 Te at 1.97 Å, where O had 2 Te at 1.88 to 2.10 Å (of which 1 Te is now 2.59 Å away), and lies 0.3 Å off the site.", "At a charge of −1, DD-RSH-CAM leaves a force of 1.2 eV/Å, net of any in the perfect cell, on an atom, so that state might gain up to some tenths of an eV by relaxing. With self-interaction taken out, the study in r²SCAN traps an electron 1.63 eV from the conduction-band bottom, at a charge of 0. Methods can differ by half an eV or more on such a carrier, even on one structure.", "The remaining notes are on the crystal's structure and ground state.", "Only estimates put some other structures of this formula higher, so one may still be lower. They rest partly on a stored DFT result in our DFT code's r²SCAN+D4, shifted by a fit to the scale of our DFT code's r²SCAN+rVV10, and partly on a structure that a learned potential relaxed, and DFT didn't."]}, "run_times": {"this_property": ["Our DFT code, r²SCAN DFPT permittivity and Born charges with their ground state (40 atoms, 24 k-points, further k-points of its own for the field's response): 45 s on 16 vCPUs (Intel Xeon).", "Our DFT code, RPA@r²SCAN dielectric matrix at one q-point with its ground state (40 atoms, 2 k-points, 1,900 empty bands, 150 eV screening cutoff): 2.0 min on 16 vCPUs (Intel Xeon).", "Our DFT code, DD-RSH-CAM single point (40 atoms, 18 k-points): 5.6 min on 16 vCPUs (Intel Xeon).", "Our DFT code, DD-RSH-CAM's screened stand-in single point with band energies (40 atoms, 18 k-points, bands at 1 k-point): 3.9 min on 16 vCPUs (Intel Xeon).", "Our DFT code, r²SCAN single point (40 atoms, 24 k-points): 26 s on 4 vCPUs (AMD EPYC).", "Our DFT code, r²SCAN single point (40 atoms, 96 k-points): 20 s on 16 vCPUs (AMD EPYC).", "Our DFT code, r²SCAN single point with band energies, 4 runs (40 atoms): from 10 s (24 k-points, bands at 7 k-points) to 26 s (24 k-points, bands at 44 k-points) on 16 vCPUs, summing to 62 s.", "Our DFT code, HSE06 single point with band energies (40 atoms, 18 k-points, bands at 2 k-points): 4.5 min on 16 vCPUs (Intel Xeon).", "Our DFT code, r²SCAN DFPT Γ-point phonons, permittivity and Born charges with their ground state (40 atoms, 24 k-points, further k-points of its own for the field's response): 4.7 min on 16 vCPUs (Intel Xeon).", "pydefect, finite-size charge corrections, 22 runs: 2 to 4 s each on 4 vCPUs (AMD EPYC), summing to 51 s.", "Its runs, timed or not, include those on the perfect crystal, and the semilocal search for the defect's structures."]}}